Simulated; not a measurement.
{"formula": "Rb4AsH", "space_group": "C2/c", "property": "spin–orbit splittings at the band edges", "method": {"name": "r²SCAN with spin–orbit coupling", "program": "dft", "known_error": "In our tests on 11 semiconductors with no atom heavier than tellurium, r²SCAN's split-off energies were typically 5% under the measured ones (in Carrier and Wei, arXiv:cond-mat/0403409), while its gaps are usually too narrow, and its spin splittings have had only one test against measurement (Sakano et al., arXiv:1205.3005)."}, "notes": ["The bands, and so the gap, were made self-consistent with spin–orbit coupling, with no atom moved.", "The crystal has an inversion, which with time reversal keeps every level twofold, so no band's spins are split.", "Coordinates of k are in the reciprocal axes of the conventional cell."], "caution": "The crystal's structure or ground state is in some doubt; see the notes after the results.", "structure": {"cell": {"a": 10.12, "b": 16.571, "c": 7.52, "beta": 127.76}, "sites": [["Rb", "8f", 0.1381, 0.2063, 0.1258], ["Rb", "8f", 0.237, 0.4739, 0.2605], ["As", "4e", 0, 0.6323, 0.25], ["H", "4e", 0, 0.0732, 0.25]], "relaxed_in": "r²SCAN+rVV10", "starting_structure": "a calculated one from the Alexandria database"}, "values": {"r²SCAN_gap_without_the_coupling_eV": 0.68, "r²SCAN_gap_with_the_coupling_eV": 0.67, "valence_top_at": "near k = (0.17, 1, 0.13)", "conduction_bottom_at": "Γ", "valence_spin_splitting_meV": 0, "valence_spin_splitting_coefficient_α_eV_Å": 0, "conduction_spin_splitting_meV": 0, "conduction_spin_splitting_coefficient_α_eV_Å": 0}, "ground_state": {"method": "r²SCAN+rVV10", "program": "dft", "energy_above_hull_meV_per_atom": 56, "magnetic_order": "none"}, "notes_on_the_results": {"notes": ["Without the coupling, neither edge is a threefold level that lies clear of the other bands, so no split-off energy is given.", "The remaining notes are on the crystal's structure and ground state.", "At its size, the gap in r²SCAN+rVV10 is typically 20 to 40% too narrow, by our tests, and can be under half the real one."]}, "run_times": {"this_property": ["r²SCAN single point, 2 runs (12 atoms): 12 s (3×3×3 k-mesh) and 21 s (90 k-points) on 4 vCPUs (Intel Xeon).", "r²SCAN single point with band energies, 3 runs (12 atoms, 54 k-points): from 7 s (bands at 32 k-points) to 14 s (bands at 39 k-points) on 16 vCPUs (Intel Xeon), summing to 32 s.", "r²SCAN+SOC single point with band energies (12 atoms, 36 k-points, with a search for the band edges over many further k-points): 18 s on 16 vCPUs (Intel Xeon).", "Together these used 16 vCPU-minutes."]}}